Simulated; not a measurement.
{"formula": "Yb2Au3In5", "space_group": "Cmc2_1", "property": "orbital make-up of the electronic states", "method": {"name": "r²SCAN, with Löwdin's projections of the states", "program": "our DFT code", "known_error": "In our tests on 61 crystals, our DFT code and VASP agreed within 0.05 eV on a centre and 1 point on a share nine times in ten, but another choice of orbitals often changes a share by 10 to 60% of itself, and typically moves a centre by 0.1 eV, or by 0.3 for an early metal's d and 0.7 for a metal's p."}, "notes": ["Our DFT code projects the states on free atoms' orbitals, made orthogonal by Löwdin's method, and our own script averages over energy, so counts and shares are approximate.", "A shell's centre is the mean energy of the middle 80% of its filled states, over all its element's atoms, and its marks are the means around their 10% and 90% points. Its count includes its share of the bonds, so a formally empty shell has one too.", "Energies are from the Fermi level, and states are counted down to −12 eV, or −17 for Yb 5d, In 5s and In 5p. A shell may have gaps between its marks, so its centre is a mean and needn't be a level. Weight in a distant band can pull a mark far out, and the centre too.", "Densities of states are of both spins, and are converged to about 5%, except beside narrow peaks and in dips. Those at the Fermi level are averaged over about 0.1 eV, so beside a steep edge they take in its tail.", "The rest of the states lies in shells that aren't named, such as most elements' outer s, or in no orbital, as between the atoms. Most metals' empty p shells aren't projected on, so their neighbours' counts and shares take in part of that weight.", "The d shell of Yb is wide enough to take in part of the neighbours' states, so its weight in the filled states and at the Fermi level can be too high.", "These states are calculated without spin–orbit coupling, which would split Au 5d, In 5p and Yb 4f.", "The remaining notes are on the crystal's structure and ground state.", "r²SCAN binds trivalent Yb too weakly, by about 0.6 eV for each Yb atom beyond its usual error, and divalent YbCl₂ by 0.4, in our tests against measurement. It also puts Yb's filled 4f levels too high, which narrows the gap of a compound of divalent Yb or closes it."], "caution": "The crystal's structure or ground state is in some doubt; see the notes after the results.", "structure": {"cell": {"a": 4.533, "b": 27.005, "c": 7.475}, "sites": [["Yb", "4a", 0, 0.0205, 0], ["Yb", "4a", 0, 0.3235, 0.0768], ["Au", "4a", 0, 0.1103, 0.7576], ["Au", "4a", 0, 0.2736, 0.5787], ["Au", "4a", 0, 0.4561, 0.7824], ["In", "4a", 0, 0.0992, 0.371], ["In", "4a", 0, 0.2058, 0.2848], ["In", "4a", 0, 0.2077, 0.871], ["In", "4a", 0, 0.3786, 0.5202], ["In", "4a", 0, 0.4462, 0.1671]], "relaxed_in": "r²SCAN", "starting_structure": "a calculated one from the Materials Project"}, "values": {"filled_shells": {"Yb 5d": {"electrons_per_atom": 1.9, "centre_eV": -3.51, "lower_mark_eV": -7.6, "upper_mark_eV": -0.4}, "Yb 4f": {"electrons_per_atom": 13.8, "centre_eV": -0.3, "lower_mark_eV": -0.4, "upper_mark_eV": -0.2}, "Au 5d": {"electrons_per_atom": 9.5, "centre_eV": -5.17, "lower_mark_eV": -6.0, "upper_mark_eV": -4.2}, "In 5s": {"electrons_per_atom": 1.1, "centre_eV": -5.7, "lower_mark_eV": -8.7, "upper_mark_eV": -1.6}, "In 5p": {"electrons_per_atom": 2.1, "centre_eV": -3.17, "lower_mark_eV": -7.2, "upper_mark_eV": -0.5}}, "states_at_the_fermi_level_per_eV_per_atom": 0.62, "mean_states_per_eV_per_atom_in_ranges_from_the_fermi_level": {"−1.5 to 0 eV": 2.24, "−0.3 to 0 eV": 5.12, "0 to 0.3 eV": 0.42, "0 to 1.5 eV": 0.32}, "shares_at_the_fermi_level_percent": {"Yb 4f": 42, "In 5p": 30, "Yb 5d": 15, "In 5s": 5, "Au 5d": 3, "the rest": 5}, "states_at_the_fermi_level_per_eV_per_atom_of_its_element": {"Yb 5d": 0.45, "Yb 4f": 1.31, "Au 5d": 0.069, "In 5s": 0.059, "In 5p": 0.37}}, "ground_state": {"method": "r²SCAN", "program": "our DFT code", "energy_above_hull_meV_per_atom": 0, "magnetic_order": "none"}, "notes_on_the_results": {"notes": ["Within 1.5 eV of the Fermi level the density of states, per eV and atom and averaged over about 0.1 eV, is highest (11.42) at −0.30 eV. It stays above half of that from −0.42 to −0.18 eV. Within 1.5 eV of the Fermi level it is lowest (0.21) at +0.90 eV.", "The remaining notes are on the crystal's structure and ground state.", "The crystal's relaxation moved far from the starting structure.", "Spin–orbit coupling takes the ground state's density of states at the Fermi level from 0.62 to 1.37 per eV per atom. So large a change may come from a sharp peak, and is then unreliable."]}, "run_times": {"this_property": ["Our DFT code, r²SCAN single point with density of states (20 atoms, 320 k-points, 2,025-point k-mesh for the density of states): 7.7 min on 16 vCPUs (AMD EPYC)."]}}